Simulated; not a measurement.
{"formula": "Cs2BeF4", "space_group": "Pnma", "property": "electric field gradients and quadrupole couplings", "method": {"name": "r²SCAN", "program": "dft", "known_error": "In our tests on 74 crystals, 83 quadrupole couplings of various elements lay typically 10% from the measured ones, and within 25% four times in five, though small ones can be far off."}, "notes": ["The gradients are for atoms at rest. Vzz is the tensor's principal value of largest size. A coupling is the size of eQVzz/h, for the isotope's tabulated quadrupole moment Q (Stone, IAEA, INDC(NDS)-0833, 2021). A site's number counts its element's sites in the structure's order.", "The remaining notes are on the crystal's structure and ground state.", "The gap of a halide in r²SCAN is typically 25 to 35% too narrow, by our tests."], "caution": "Some of these results are doubtful; see the notes after them.", "structure": {"cell": {"a": 8.155, "b": 6.129, "c": 10.698}, "sites": [["Cs", "4c", 0.0149, 0.25, 0.1878], ["Cs", "4c", 0.3369, 0.25, 0.905], ["Be", "4c", 0.256, 0.25, 0.5838], ["F", "4c", 0.1947, 0.25, 0.4454], ["F", "4c", 0.4458, 0.25, 0.5918], ["F", "8d", 0.1872, 0.0425, 0.6494]], "relaxed_in": "r²SCAN", "starting_structure": "a calculated one from the Materials Project"}, "values": {"sites": {"Cs1": {"Vzz_1e21_V_per_m2": -1.81, "asymmetry": 0.76, "isotope": "133Cs", "quadrupole_coupling_size_MHz": 0.15, "highest_NQR_line_MHz": 0.03}, "Cs2": {"Vzz_1e21_V_per_m2": 2.87, "asymmetry": 0.13, "isotope": "133Cs", "quadrupole_coupling_size_MHz": 0.238, "highest_NQR_line_MHz": 0.051}, "Be": {"Vzz_1e21_V_per_m2": -0.048, "asymmetry": 0.91, "Vzz_axis": "towards a neighbouring F", "isotope": "9Be", "quadrupole_coupling_size_MHz": 0.062, "highest_NQR_line_MHz": 0.035}, "F1": {"Vzz_1e21_V_per_m2": 5.04, "asymmetry": 0.01}, "F2": {"Vzz_1e21_V_per_m2": 5.09, "asymmetry": 0.03}, "F3": {"Vzz_1e21_V_per_m2": 4.87, "asymmetry": 0.06}}}, "ground_state": {"method": "r²SCAN", "program": "dft", "energy_above_hull_meV_per_atom": 0, "magnetic_order": "none"}, "notes_on_the_results": {"notes": ["Where the asymmetry is near 1, Vzz's sign and axis say little.", "The remaining notes are on the crystal's structure and ground state.", "Learned potentials relaxed some other structures of this formula and put them higher, and DFT didn't calculate them, so one may still be lower."]}, "run_times": {"this_property": ["r²SCAN single point with electric field gradients (28 atoms, 72 k-points): 8 s on 16 vCPUs (AMD EPYC)."]}}